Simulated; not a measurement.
{"formula": "LaPdGa", "space_group": "Pnma", "property": "optical response and colour of a metal", "method": {"name": "r²SCAN", "program": "our DFT code", "known_error": "In our tests on 21 metals, its reflectance near 633 nm missed the measured one by 4 percentage points in the median, but by 19 to 28 in copper, TiN and AuAl₂, and in an earlier test by 38 in VN."}, "notes": ["The spectrum is that of independent particles, without local fields or spin–orbit coupling. The free electrons' damping isn't calculated, but taken as 0.1 eV. The transitions between bands are smeared by 0.1 eV, and their lifetimes, which would smooth peaks and dips, are left out.", "A reflectance is a flat surface's at normal incidence, and the colour is that of its mirror reflection in daylight. They and ε are means over polarisations. The film is free-standing and has that mean ε, and the sunlight is AM1.5G. The sphere is far smaller than the wavelength, and a value for a range is a mean over photon energy.", "r²SCAN misplaces the f levels of La, so the transitions from or to them are unreliable.", "The lowest plasmon is taken as the first energy at which ε₁ rises through zero with an ε₂ under 2, or under 5 if that zero is sharp. The strongest peak of energy loss can lie far higher. Over 8 eV ε₁ often grazes zero, so the plasmon can be many eV wide, and another zero could have counted. Its energy hasn't been tested against measurement."], "caution": "The crystal's structure or ground state is in some doubt; see the notes after the results.", "values": {"unscreened_plasma_energy_of_free_electrons_eV": 2.72, "least_unscreened_plasma_energy_over_polarisations_eV": 2.47, "polarisation_of_plasmon_and_onset": "along b", "lowest_plasmon_eV": 12.56, "interband_onset_eV": null, "reflectance_percent": {"450 nm": 48, "550 nm": 51, "633 nm": 53, "650 nm": 54}, "permittivity_at_633_nm": {"ε1": -2.1, "ε2": 16}, "interband_ε2": {"0.5 eV": 67, "0.75 eV": 69, "1 eV": 48, "1.25 eV": 36, "1.5 eV": 22, "2 eV": 16, "3 eV": 11, "5 eV": 7.7}, "plasmonic_quality_−ε1/ε2_at_633_nm": 0.13, "colour_CIELAB": {"L*": 77, "a*": 0, "b*": 4, "C*": 4}, "sunlight_absorbed_by_an_opaque_piece_percent": 41, "daylight_through_a_10_nm_film_percent": 29, "width_of_hyperbolic_range_eV": 0.0, "absorption_of_a_small_sphere_in_water_um2_per_um3": {"400 to 700 nm": 19, "700 to 1350 nm": 5.3}, "mean_interband_ε2_from_800_to_2500_nm": 49}, "structure": {"cell": {"a": 7.289, "b": 4.642, "c": 7.707}, "sites": [["La", "4c", 0.0319, 0.25, 0.192], ["Pd", "4c", 0.2903, 0.25, 0.9023], ["Ga", "4c", 0.1638, 0.25, 0.5772]], "relaxed_in": "r²SCAN", "starting_structure": "a calculated one from the Open Quantum Materials Database"}, "ground_state": {"method": "r²SCAN", "program": "our DFT code", "energy_above_hull_meV_per_atom": 0, "magnetic_order": "none"}, "notes_on_the_results": {"notes": ["The free electrons' plasma energy is 2.72 eV (2.7 along a, 3.0 along b and 2.5 along c). The plasmon is given for light polarised along b, where the crystal conducts best. That polarisation's ε₁ first rises through zero at 0.47 eV, but with an ε₂ of 69 that is too damped to count as a plasmon. The lowest zero that is sharp, or has little loss, is the plasmon at 12.56 eV.", "For light polarised along b, the ε₂ of the transitions between bands is already over 1 at 0.3 eV, the lowest energy that is looked at, so no onset is given. A clear window, in which it stays under 1 just above the plasmon, is looked for only where the plasmon lies under 5 eV.", "At 633 nm, depending on the polarisation, it reflects 57% along a, 49% along b and 54% along c, a contrast of 8 points.", "The absorption of a small sphere of it in water has no strong, clear peak between 0.5 and 5 eV, but rises to 68 μm² per μm³ by 5 eV. The sphere's plasmon needs ε₁ near −3.5 and a small ε₂.", "From 2.49 eV to 3.13 eV, ε₁ is negative for one polarisation and positive for another, and that is the widest of several such stretches. But to count as hyperbolic it has to be larger in size than ε₂ in both, and no such range is 0.05 eV wide. Within that stretch it comes nearest at 2.80 eV, where ε is 0.97 + 12i along a, −1.3 + 11i along b and −3.1 + 12i along c.", "The remaining notes are on the crystal's structure and ground state.", "Only estimates put some other structures of this formula higher, so one may still be lower. They rest partly on a stored DFT result in ABINIT's r²SCAN, shifted by a fit to the scale of our DFT code's r²SCAN, and partly on a structure that a learned potential relaxed, and DFT didn't."]}, "run_times": {"this_property": ["Our DFT code, r²SCAN single point with independent-particle optics (12 atoms, 224 k-points, 142 empty bands): 72 min on 4 vCPUs (AMD EPYC)."]}}